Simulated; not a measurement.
{"formula": "GeSe", "space_group": "P6_3mc", "property": "second-order optical susceptibility", "method": {"name": "r²SCAN perturbation theory to third order, for the electrons at low frequency with the ions held, on the structure from r²SCAN+rVV10", "program": "The DFT code, with our own scripts for the figures over directions", "known_error": "The error of these figures isn't known, since our tests against measurement counted no such run."}, "notes": ["The response has local fields but no excitons, and keeps r²SCAN's own gap, which is about 0.1 eV on its k-mesh, though a mesh can miss the band edges."], "caution": "Some of these results are doubtful; see the notes after them.", "values": {"powder_d_pm_per_V": null, "largest_d_with_pump_and_harmonic_polarised_alike_pm_per_V": null}, "structure": {"cell": {"a": 3.753, "c": 15.551}, "sites": [["Ge", "2a", 0, 0, 0], ["Ge", "2b", "1/3", "2/3", 0.1247], ["Se", "2b", "1/3", "2/3", 0.414], ["Se", "2b", "1/3", "2/3", 0.7108]], "relaxed_in": "r²SCAN+rVV10", "starting_structure": "a calculated one from the Open Quantum Materials Database"}, "ground_state": {"method": "r²SCAN+rVV10", "program": "dft", "energy_above_hull_meV_per_atom": 0, "magnetic_order": "none"}, "notes_on_the_results": {"notes": ["This run failed a check, so its figures are only in these notes, as calculated, and aren't given as values. In r²SCAN+rVV10 the gap is only 0.08 eV, under our limit of 0.3 eV, below which a response of third order may be far off. In r²SCAN+rVV10 the least direct gap is only 0.29 eV, under our limit of 0.7 eV, below which a response of third order depends strongly on the gap, and may not be converged.", "d = χ⁽²⁾/2 in pm/V, with x along a and z along c: d₃₃ = +77.7, d₃₁ = +47.5, and symmetry gives the rest.", "Kurtz and Perry's root mean square over orientations, as for a powder, is 64.6 pm/V. With the pump and its harmonic polarised alike, d reaches 81.3 pm/V, at θ = 33° from z, at any φ.", "The electrons' refractive index at low frequency is 4.392 for light polarised across c and 2.868 along it. Miller's ratio, the powder's d over the cube of the mean susceptibility of 14.6, is 0.021 pm/V. The run bounds its own numerical error at 0.07 pm/V in an entry of d.", "The remaining notes are on the crystal's structure and ground state.", "In r²SCAN+rVV10, a gap as narrow as this crystal's is often half the real one, or less."]}, "run_times": {"this_property": ["r²SCAN DFPT Raman tensors and χ⁽²⁾ with their ground state (8 atoms, 72 k-points, 432-point k-mesh for the density and further k-points of its own for the field's response): 44 min on 16 vCPUs (Intel Xeon)."]}}